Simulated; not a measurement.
{"formula": "CsHg", "space_group": "P-1", "property": "band gap", "method": {"name": "HSE06, without phonons or spin–orbit coupling", "program": "dft", "known_error": "In our tests HSE06 closed several narrow gaps, of up to 0.3 eV, and an optical one of 0.75 eV. A zero can also be false where the real crystal has a lower symmetry."}, "values": {"band_gap_eV": 0.0, "band_gap_with_spin_orbit_eV": null}, "structure": {"cell": {"a": 7.294, "b": 7.6, "c": 7.683, "alpha": 107.99, "beta": 103.9, "gamma": 91.89}, "sites": [["Cs", "2i", 0.1894, 0.2862, 0.1375], ["Cs", "2i", 0.2573, 0.8401, 0.5538], ["Hg", "2i", 0.3128, 0.3953, 0.7139], ["Hg", "2i", 0.3632, 0.743, 0.0545]], "relaxed_in": "r²SCAN", "starting_structure": "a calculated one from the Materials Project"}, "ground_state": {"method": "r²SCAN", "program": "dft", "energy_above_hull_meV_per_atom": 0, "band_gap_eV": 0.0, "band_gap_with_spin_orbit_eV": 0.0, "magnetic_order": "none"}, "notes_on_the_results": {"notes": ["HSE06 with spin–orbit coupling wasn't run, since so plain a metal would have no gap with it either."]}, "run_times": {"this_property": ["HSE06 single point with band energies (8 atoms, 48 k-points, bands at 12 k-points): 3.3 min on 32 vCPUs (AMD EPYC)."]}}